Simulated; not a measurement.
{"formula": "ZrTiCo", "space_group": "P4/nmm", "property": "plasma frequency and Fermi velocity", "method": {"name": "r²SCAN", "program": "The DFT code and BoltzTraP2 26.3.1", "known_error": "In our tests on 28 metals, its plasma frequencies missed the measured ones by 13% in the median and were mostly too high, most of all in the magnets Fe and FeSn, at 1.7 and 2.6 times the measured."}, "notes": ["BoltzTraP2 interpolated the bands from 189 irreducible k-points. The sums over the Fermi surface are at 300 K, without spin–orbit coupling. The plasma frequency is Drude's, unscreened. All electrons are taken to have one mean free path λ, which isn't calculated. Correlations that make electrons heavier are left out.", "The remaining notes are on the crystal's structure and ground state.", "r²SCAN puts the magnetic metals Cr, Fe and Co too low in energy beside many of their compounds, so one that has been made can seem unstable, most of all where that element is among its competing phases."], "structure": {"origin_choice": 2, "cell": {"a": 4.122, "c": 5.938}, "sites": [["Zr", "2c", 0.25, 0.25, 0.3761], ["Ti", "2a", 0.75, 0.25, 0], ["Co", "2c", 0.25, 0.25, 0.7804]], "relaxed_in": "r²SCAN", "starting_structure": "a calculated one from the Alexandria database"}, "values": {"plasma_frequency_eV": 4.11, "rms_fermi_velocity_1e5_m_per_s": 3.53, "resistivity_times_mean_free_path_1e-16_ohm_m2": 11.3, "lowest_plasma_frequency_eV": 3.48, "highest_plasma_frequency_eV": 5.13, "resistivity_times_mean_free_path_along_best_axis_1e-16_ohm_m2": 8.07, "resistivity_times_mean_free_path_along_worst_axis_1e-16_ohm_m2": 14.2}, "ground_state": {"method": "r²SCAN", "program": "dft", "energy_above_hull_meV_per_atom": 72, "magnetic_order": "none"}, "notes_on_the_results": {"notes": ["The plasma frequency is 3.48 eV in the ab plane and 5.13 along c, with a root mean square of 4.11. On their own k-mesh, these sums have 0.87 states per eV and atom at the Fermi level.", "The resistivity times λ is 14.2 × 10⁻¹⁶ Ω m² in the ab plane and 8.07 along c, with a harmonic mean of 11.3.", "The remaining notes are on the crystal's structure and ground state.", "Another structure of this formula, one from Alexandria in space group Imma, lies 9 meV per atom below the crystal."]}, "run_times": {"this_property": ["r²SCAN single point with band energies, 3 runs (6 atoms, 490 k-points): from 11 s (bands at 84 k-points) to 25 s (bands at 320 k-points) on 4 vCPUs (AMD EPYC), summing to 51 s.", "BoltzTraP2, band interpolation and Boltzmann transport, 2 runs (6 atoms, 5 bands): 3 s (84 irreducible k-points) and 4 s (189 irreducible k-points) on 4 vCPUs (AMD EPYC).", "Together these used 3.9 vCPU-minutes."]}}